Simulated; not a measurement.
{"formula": "KFeNpN3", "space_group": "P-1", "property": "Bader charges", "method": {"name": "r²SCAN, with Bader's analysis of the density", "program": "our DFT code", "known_error": "In our tests on over 100 crystals, our DFT code's and VASP's mean charges of an element differed by 0.01 e in the median, and by about 0.3 e at most, in perchlorates, where our DFT code's match a calculation with all the electrons."}, "notes": ["Sites are numbered by element in the order of the structure's list, and are given only where an element's atoms differ by 0.05 e or more.", "A Bader charge is not an oxidation state: in a salt it's usually smaller, and in an alloy it also counts how the atoms share the space.", "Our own script averages the atoms' charges, and gives any maximum of the density on a bond between two like atoms of a non-metal or metalloid to those atoms.", "The values leave out spin–orbit coupling.", "The remaining notes are on the crystal's structure and ground state.", "A partly filled 5f shell has several states in r²SCAN, and a calculation can end in one that is up to 0.1 eV per atom above the lowest, with another gap and another ranking of the magnetic orders. An order of the 5f electrons can distort a crystal far more here than it really does: in our tests it strained a cubic one by 3.5%.", "The ground state's moments on neptunium are the spins alone, without the orbital moments that spin–orbit coupling brings. The real moments on neptunium, and their order, may be quite different, or they may vanish.", "r²SCAN puts the filled 5f levels of neptunium too high and the empty ones too low, so the real gap may be much wider than r²SCAN's.", "The ground state's two gaps alone don't show whether spin–orbit coupling has inverted the bands.", "r²SCAN can choose the wrong magnetic order, or give one to a crystal that really has none."], "structure": {"cell": {"a": 3.476, "b": 7.775, "c": 8.01, "alpha": 75.96, "beta": 89.6, "gamma": 86.82}, "sites": [["K", "2i", 0.2309, 0.1954, 0.2842], ["Fe", "2i", 0.2402, 0.0771, 0.901], ["Np", "2i", 0.2653, 0.6559, 0.3396], ["N", "2i", 0.1915, 0.165, 0.6604], ["N", "2i", 0.2731, 0.8447, 0.0466], ["N", "2i", 0.2915, 0.5253, 0.6384]], "relaxed_in": "r²SCAN", "starting_structure": "a calculated one from the Alexandria database"}, "values": {"mean_charges_e": {"K": 0.82, "Fe": 1.16, "Np": 2.22, "N": -1.4}, "charges_of_unlike_sites_e": {"N1": -1.39, "N2": -1.38, "N3": -1.43}, "mean_basin_volumes_Å3": {"K": 21.1, "Fe": 10.3, "Np": 17.7, "N": 17.3}}, "ground_state": {"method": "r²SCAN", "program": "our DFT code", "energy_above_hull_meV_per_atom": 38, "magnetic_order": "antiferromagnetic"}, "notes_on_the_results": {"notes": ["The basins leave out 4% of the cell, where the density is under 0.001 electrons per bohr³.", "The remaining notes are on the crystal's structure and ground state.", "The crystal's relaxation began in space group P2_1/m with 12 atoms in the primitive cell, and didn't keep that symmetry."]}, "run_times": {"this_property": ["Our DFT code, r²SCAN single point with Bader charges (24 atoms, 96 k-points, spin-polarised): 2.3 min on 16 vCPUs (Intel Xeon)."]}}